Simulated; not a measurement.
{"formula": "NaV3O7", "space_group": "C2", "property": "effective masses", "method": {"name": "r²SCAN+U without spin–orbit coupling or phonons, as the bare bands' conductivity masses, averaged over each edge's carriers at 300 K", "program": "The DFT code and BoltzTraP2 26.3.1", "known_error": "We have no test on magnets, whose masses depend strongly on the functional and the U."}, "notes": ["A carrier's mass is the harmonic mean over directions.", "The distance to the next band is the least at one k-point, among the states within 0.1 eV of the edge.", "A density-of-states mass is that of one band with both spins which would hold as many carriers.", "The moments are held in their order, which a real crystal may have lost at 300 K. Another order, even of nearly the same energy, can halve or double a heavy mass.", "These masses can depend strongly on the U, and with the same U two codes differed by a quarter in one of our tests. Real carriers in such a crystal may hop as small polarons, which are left out.", "Coordinates of k are in the reciprocal axes of the conventional cell.", "The remaining notes are on the crystal's structure and ground state.", "In our tests on oxides, the gap in r²SCAN with a U missed measured ones by 0.5 eV on average, and was about as often too wide as too narrow.", "r²SCAN+U can choose the wrong magnetic order, or give one to a crystal that really has none."], "caution": "Some of these results are doubtful; see the notes after them.", "structure": {"cell": {"a": 7.155, "b": 8.337, "c": 4.782, "beta": 102.83}, "sites": [["Na", "2a", 0, 0, 0], ["V", "2a", 0, 0.6146, 0], ["V", "4c", 0.2089, 0.2675, 0.4163], ["O", "2b", 0, 0.1784, 0.5], ["O", "4c", 0.1216, 0.7867, 0.2746], ["O", "4c", 0.1474, 0.4449, 0.2537], ["O", "4c", 0.2197, 0.6376, 0.8127]], "relaxed_in": "r²SCAN+U (U = 1 eV on V)", "starting_structure": "a calculated one from the Open Quantum Materials Database"}, "values": {"electron_mass_mₑ": 2.8, "electron_masses_by_direction_mₑ": {"along b": 1.9, "at 7° from a": 3.0, "at 7° from the normal to the ab plane": 5.0}, "electron_density_of_states_mass_mₑ": 2.5, "effective_density_of_conduction_states_at_300_K_per_cm3": 9.6e+19, "conduction_bottom_at": "near k = (0.06, 0, 0.13)", "distance_to_the_next_conduction_band_of_its_spin_eV": 0.49, "distance_to_the_conduction_bottom_of_the_other_spin_eV": 0.53, "hole_mass_mₑ": 2.9, "hole_masses_by_direction_mₑ": {"along b": 2.0, "at 3° from [101]": 2.5, "at 20° from [10−1]": 6.5}, "hole_density_of_states_mass_mₑ": 3.7, "effective_density_of_valence_states_at_300_K_per_cm3": 1.8e+20, "valence_top_at": "zone-boundary point k = (0, 1, 0)", "distance_to_the_next_valence_band_of_its_spin_eV": 0.01, "distance_to_the_valence_top_of_the_other_spin_eV": 2.08}, "ground_state": {"method": "r²SCAN+U", "program": "dft", "energy_above_hull_meV_per_atom": 9, "magnetic_order": "ferromagnetic"}, "notes_on_the_results": {"notes": ["HSE06 puts the conduction bottom at Γ, so the electrons' masses may differ from these.", "The gap of these bands, 0.94 eV, is well under HSE06's, 2.19, but HSE06 can overstate the gaps of such compounds, so either may be the nearer."]}, "run_times": {"this_property": ["r²SCAN+U single point with band energies, 6 runs (11 atoms, 384 k-points, spin-polarised): from 17 s (bands at 1 k-point) to 34 s (bands at 320 k-points) on 16 vCPUs (AMD EPYC), summing to 2.5 min.", "BoltzTraP2, band interpolation and Boltzmann transport (11 atoms, 3 bands, 515 irreducible k-points): 9 s on 4 vCPUs (Intel Xeon).", "Together these used 41 vCPU-minutes."]}}